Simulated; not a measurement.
{"formula": "Ca3Ag2Ge2", "space_group": "Pbcm", "property": "plasma frequency and Fermi velocity", "method": {"name": "r²SCAN", "program": "The DFT code and BoltzTraP2 26.3.1", "known_error": "In our tests on 28 metals, its plasma frequencies missed the measured ones by 13% in the median and were mostly too high, most of all in the magnets Fe and FeSn, at 1.7 and 2.6 times the measured."}, "notes": ["BoltzTraP2 interpolated the bands from 1035 irreducible k-points. The sums over the Fermi surface are at 300 K, without spin–orbit coupling. The plasma frequency is Drude's, unscreened. All electrons are taken to have one mean free path λ, which isn't calculated. Correlations that make electrons heavier are left out."], "values": {"plasma_frequency_eV": 1.08, "rms_fermi_velocity_1e5_m_per_s": 2.66, "resistivity_times_mean_free_path_1e-16_ohm_m2": 118, "lowest_plasma_frequency_eV": 0.79, "highest_plasma_frequency_eV": 1.24, "resistivity_times_mean_free_path_along_best_axis_1e-16_ohm_m2": 90.4, "resistivity_times_mean_free_path_along_worst_axis_1e-16_ohm_m2": 200}, "structure": {"cell": {"a": 5.883, "b": 8.013, "c": 13.94}, "sites": [["Ca", "4d", 0.1527, 0.2281, 0.25], ["Ca", "8e", 0.3852, 0.588, 0.1096], ["Ag", "8e", 0.1069, 0.562, 0.5863], ["Ge", "4c", 0.2141, 0.25, 0], ["Ge", "4d", 0.3306, 0.8709, 0.25]], "relaxed_in": "r²SCAN", "starting_structure": "a calculated one from the Alexandria database"}, "ground_state": {"method": "r²SCAN", "program": "dft", "energy_above_hull_meV_per_atom": 26, "magnetic_order": "none"}, "notes_on_the_results": {"notes": ["The plasma frequency is 1.24 eV along a, 1.15 along b and 0.79 along c, with a root mean square of 1.08. On their own k-mesh, these sums have 0.15 states per eV and atom at the Fermi level.", "The resistivity times λ is 90.4 × 10⁻¹⁶ Ω m² along a, 108 along b and 200 along c, with a harmonic mean of 118."]}, "run_times": {"this_property": ["r²SCAN single point with band energies, 9 runs (28 atoms, 105 k-points): from 48 s (bands at 162 k-points) to 5.3 min (bands at 1,035 k-points) on 16 vCPUs, summing to 17 min.", "BoltzTraP2, band interpolation and Boltzmann transport, 5 runs (28 atoms): from 2 s (8 bands, 30 irreducible k-points) to 9 s (8 bands, 1,035 irreducible k-points) on 4 vCPUs (AMD EPYC), summing to 20 s.", "Together these used 4.6 vCPU-hours."]}}